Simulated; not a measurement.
{"formula": "ZnB12O14(OH)10", "space_group": "P2_1/c", "property": "the gap and the moments in a hybrid functional", "method": {"name": "a hybrid functional, starting from the crystal as relaxed in r²SCAN+rVV10", "program": "dft", "settings": {"hybrid": "r2SCANh"}, "run_in": "r²SCANh", "as_run": ["The DFT code calculated the crystal as relaxed in r²SCAN+rVV10, with no atom moved, in r²SCANh, which has 10% exact exchange at every range, with the rest of exchange and correlation from r²SCAN."], "in_general": "Bands and any moments are made self-consistent in the hybrid from the ground state's magnetic order, with atoms held and without spin–orbit coupling. The less a crystal screens, the more exact exchange it needs. In our tests against 125 nonmagnetic solids' measured gaps, HSE06 was mostly nearer where PBE0 gave under 5 eV, which averaged 0.5 too wide. PBE0 was nearer above. Beyond 6.5 eV both fell short. The DFT code gives the levels and the moments, and our own scripts find the band edges among them."}, "notes": ["The DFT code calculated the crystal as relaxed in r²SCAN+rVV10, with no atom moved, in r²SCANh, which has 10% exact exchange at every range, with the rest of exchange and correlation from r²SCAN."], "structure": {"cell": {"a": 11.416, "b": 8.519, "c": 8.615, "beta": 102.65}, "sites": [["Zn", "2a", 0, 0, 0], ["H", "4e", 0.1827, 0.117, 0.3492], ["H", "4e", 0.2093, 0.6421, 0.5066], ["H", "4e", 0.2659, 0.5925, 0.0693], ["H", "4e", 0.3235, 0.2252, 0.7043], ["H", "4e", 0.41, 0.0988, 0.9317], ["B", "4e", 0.0201, 0.247, 0.7511], ["B", "4e", 0.0861, 0.5184, 0.2037], ["B", "4e", 0.1471, 0.2039, 0.557], ["B", "4e", 0.2825, 0.0396, 0.14], ["B", "4e", 0.3512, 0.6011, 0.897], ["B", "4e", 0.4745, 0.5987, 0.7077], ["O", "4e", 0.0106, 0.0775, 0.7678], ["O", "4e", 0.0495, 0.2133, 0.1], ["O", "4e", 0.0842, 0.6762, 0.222], ["O", "4e", 0.1309, 0.202, 0.3812], ["O", "4e", 0.1606, 0.455, 0.116], ["O", "4e", 0.1864, 0.5353, 0.5252], ["O", "4e", 0.2653, 0.2142, 0.1194], ["O", "4e", 0.2751, 0.0033, 0.3042], ["O", "4e", 0.3293, 0.6539, 0.0373], ["O", "4e", 0.3985, 0.0006, 0.1103], ["O", "4e", 0.4196, 0.1422, 0.8295], ["O", "4e", 0.4514, 0.8464, 0.3483]], "relaxed_in": "r²SCAN+rVV10", "starting_structure": "a measured one from the Crystallography Open Database"}, "values": {"band_gap_by_r²SCANh_in_eV": 7.52}, "notes_on_the_results": {"notes": ["Band gap (r²SCANh): 7.52 eV, direct, at Γ. The valence bands are as high at the zone-boundary point k = (0.5, 0, 0), to within 0.01 eV. r²SCAN+rVV10's own gap is 6.39 eV, and direct. Here k is in the reciprocal axes of the conventional cell."]}, "run_times": {"this_calculation": ["r²SCANh single point with band energies (94 atoms, 8 k-points, bands at 4 k-points): 47 s on 32 vCPUs (AMD EPYC)."]}}